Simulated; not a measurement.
{"material": "amorphous Ta₉₃Lu₇ oxide", "nominal_atomic_percent": {"Lu": 2.04, "O": 70.85, "Ta": 27.11}, "how_its_cells_were_made": "The learned potential PET-MAD-S 1.6 cooled 6 melts of about 103 atoms (starting temperature 4100 to 4500 K) at 90 to 99 K/ps, with its pressure corrected to DFT's, to 45% of their starting temperature, and then to 300 K in a few ps. VASP, in r²SCAN+rVV10 without spin, then relaxed each glass's atoms and volume at 0 K. Springs kept the hot anions from pairing. So fast a quench leaves more disorder than a real glass has, and the composition may really crystallise or unmix.", "cell": "Number 6 of 6. One cell's values scatter about the glass's.", "atoms_in_the_cell": {"Lu": 2, "O": 73, "Ta": 28}, "structure": {"method": "A learned potential's quench, last relaxed in r²SCAN+rVV10 by our DFT code.", "cubic_cell_side_angstrom": 11.498, "positions_angstrom": {"Lu": [[0.13, 1.09, 8.06], [3.69, 11.14, 6.57]], "O": [[5.42, 3.95, 3.76], [6.78, 3.22, 6.18], [0.89, 5.29, 7.76], [1.69, 1.54, 9.45], [5.73, 8.57, 1.76], [10.64, 8.72, 10.43], [2.36, 1.54, 0.79], [10.59, 5.29, 9.62], [7.16, 5.91, 5.55], [8.27, 1.08, 1.84], [0.78, 3.0, 7.04], [0.34, 7.75, 8.55], [0.32, 6.27, 2.62], [3.25, 7.33, 0.93], [1.74, 0.58, 6.65], [10.57, 1.98, 2.61], [10.15, 4.8, 1.0], [9.7, 5.72, 7.03], [6.05, 7.38, 8.59], [8.35, 2.69, 4.23], [3.79, 1.97, 6.58], [9.52, 6.88, 4.39], [7.35, 8.33, 6.21], [8.54, 10.84, 6.21], [5.07, 5.57, 10.37], [7.09, 0.55, 10.74], [0.38, 2.65, 0.44], [10.62, 0.95, 5.93], [9.86, 3.35, 6.39], [11.04, 10.53, 7.7], [5.86, 1.47, 8.71], [3.67, 3.93, 1.28], [0.49, 9.98, 4.76], [2.93, 6.55, 9.08], [8.15, 8.31, 11.08], [9.23, 2.57, 11.24], [10.54, 4.33, 3.97], [3.16, 10.76, 1.93], [3.93, 10.86, 8.64], [3.99, 3.15, 10.36], [9.5, 7.33, 1.68], [4.38, 0.4, 11.19], [9.73, 10.91, 3.87], [1.55, 3.82, 2.62], [3.23, 1.87, 3.02], [6.59, 10.23, 8.17], [5.0, 4.22, 8.02], [6.77, 9.93, 4.28], [5.9, 9.58, 10.46], [5.66, 2.3, 1.12], [5.28, 7.35, 3.97], [5.77, 0.48, 6.21], [8.76, 7.7, 8.34], [4.42, 6.41, 6.64], [8.48, 9.91, 1.84], [4.97, 9.25, 6.16], [10.62, 2.84, 9.06], [10.07, 8.66, 6.38], [8.09, 5.05, 3.08], [0.66, 0.07, 2.51], [2.86, 3.81, 5.04], [6.94, 3.66, 11.02], [3.07, 10.82, 4.56], [2.26, 8.41, 3.06], [5.76, 11.48, 2.19], [3.39, 5.88, 3.15], [1.26, 4.3, 10.34], [0.95, 6.78, 11.3], [5.64, 5.64, 1.39], [0.79, 2.11, 4.35], [8.82, 10.02, 9.23], [10.29, 10.85, 0.56], [0.15, 8.83, 1.47]], "Ta": [[10.62, 3.79, 11.0], [6.72, 9.95, 2.47], [10.81, 4.33, 7.81], [10.25, 8.93, 8.54], [3.42, 4.02, 3.22], [9.89, 5.78, 2.72], [9.77, 8.89, 0.57], [7.34, 8.77, 9.45], [5.61, 7.49, 5.75], [5.36, 11.26, 9.71], [4.63, 6.99, 2.1], [1.86, 10.21, 3.38], [10.16, 2.67, 4.68], [1.96, 2.32, 5.83], [4.11, 0.79, 1.55], [1.06, 6.29, 9.45], [10.44, 10.58, 5.67], [1.33, 7.41, 1.59], [5.2, 4.13, 0.11], [8.91, 7.11, 6.11], [5.45, 2.54, 7.27], [2.21, 2.7, 10.72], [7.1, 4.22, 4.49], [7.46, 1.93, 0.31], [1.07, 2.07, 2.27], [4.69, 6.06, 8.61], [6.77, 10.4, 6.26], [9.9, 0.18, 2.17]]}}, "density": {"method": "The volume that VASP's r²SCAN+rVV10 gave after the learned potential's quench.", "known_error": "It was 4% from the measured density (root mean square) in 45 oxide glasses and dense films.", "g_per_cm3": 7.19}, "thermal_conductivity": {"method": "Calculated by the harmonic theory of Allen and Feldman, in r²SCAN+rVV10 without spin, by our plane-wave PAW DFT code. That relaxed the cell's atoms again at its volume, to 0.003 eV/Å, and found its force constants by perturbation theory, at 500 eV and Γ. They were interpolated to 4×4×4 wavevectors, with the long-ranged forces of the Born charges. A mode's diffusivity sums its couplings to the others by the heat flux, and we gave that sum's delta function a Gaussian's standard deviation of 1 meV, which is four spacings of the lower half of the modes. The modes have Bose–Einstein statistics, and the structure is frozen at every temperature. Anharmonicity, the long free paths of sound waves, any electrons' heat and a film's interfaces are left out.", "known_error": "It usually reads low, and it failed its check on films. For about 55 bulk oxide glasses at room temperature, it gave a median 0.8 of the measured value, and 0.65 to 1.1 for eight in ten. About a quarter of those were measured as diffusivities, which we multiplied by our own heat capacities. For 19 oxide and nitride films the median was 0.8 too, but that range was 0.5 to 1.6, and it predicted the changes between one laboratory's films no better than assuming none. In–Zn and In–Ga–Zn oxides read 0.45 to 0.75, and no oxide of Hf or Zr could be checked. Other temperatures are nearly unchecked, and the cold values can be much lower still, as Si₃N₄'s was at 100 K.", "at_300_k_w_per_m_k": 0.632, "along_x_y_and_z_at_300_k_w_per_m_k": [0.632, 0.586, 0.679], "by_temperature_w_per_m_k": {"100 K": 0.349, "150 K": 0.458, "200 K": 0.534, "250 K": 0.59, "300 K": 0.632, "400 K": 0.688, "500 K": 0.721, "600 K": 0.741}}, "dielectric_response": {"method": "Perturbation theory in r²SCAN+rVV10 by our DFT code, on a shifted 2×2×2 mesh, with the ions' part from the harmonic modes at Γ. One soft mode can dominate that part in a cell.", "known_error": "These weren't themselves checked against measurements. In 356 oxide cells both constants were a median 2% above those of a method in VASP, whose static constant erred by about 25% against measured oxides. That one was 1.6 to 1.8 times too high for five of nine films with much La or Zr, and only 0.4 to 0.6 of the four highest measured constants, those of Nb₂O₅, SrTa₂O₆, LaLuO₃ and a bismuth borate.", "electronic_dielectric_constant": 4.06, "static_dielectric_constant": 17.7, "mean_born_charges_e": {"Lu": 4.07, "O": -2.47, "Ta": 6.14}}, "run_times": ["r²SCAN+rVV10 relaxation, perturbation theory with a field and Allen–Feldman sums in our DFT code (103 atoms): 810 s on 16 vCPUs (AMD EPYC)."]}